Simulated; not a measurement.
{"material": "amorphous Ti₀.₉Y₀.₁O₁.₉₅ on 4H-SiC", "family": "amorphous insulators on GaN and silicon carbide", "design": {"channel": "4H-SiC", "host": "Ti", "guest": "Y", "share": 0.1, "nitrogen": 0}, "what": "one cell of amorphous Ti₀.₉Y₀.₁O₁.₉₅", "formula": "Ti32Y4O70", "method": "Quenched from the melt with the learned potential PET-MAD, which also gave the vibrations, and relaxed with its cell in r²SCAN (our DFT code). The gap with vibrations is from one snapshot, so its difference from the gap at rest is noisy. A gap is at Γ. It passes over one filled level for every 20 anions, and up to as many empty ones that are spread over fewer than ten atoms. The number of empty levels that are passed over is 3 in r²SCAN, 2 in HSE06, and in dielectric-dependent PBE0 2 at rest and 2 in the snapshot. So those four gaps may not all end on the same level. With 2 empty levels passed over in each, and the same filled ones, the gaps would be 3.48, 4.68, 5.26 and 4.90 eV. Our DFT code is version 0.2.0, and VASP is version 6.6.1, in our patched build r10. PET-MAD gives forces in two ways, as the gradient of its energy and by a quicker direct prediction, which needn't agree with it. This cell was quenched with the gradient, and the glasses in the method's own check against measurements with the direct forces. The optical permittivity is from r²SCAN in VASP.", "check_against_measurements": {"summary": "Barriers for holes were compared with 18 photoemission values from three groups, mostly of simple oxides on GaN. A change of insulator within one group's values was 0.63 eV off, against 1.03 eV for predicting no change, but among the metal oxides alone it was hardly better than predicting no change. Barriers for electrons failed the same check (1.6 eV off, no better than no change), and oxynitrides, the interface's own dipole and the other properties are unchecked.", "properties": {"barrier for holes": {"bar": "missed, with an error in a change of 0.63 eV, where 0.5 was allowed and predicting no change gives 1.03", "least_change_taken_as_resolved": "0.65 eV"}}, "failed": {"barrier for electrons": "an error in a change of 1.63 eV, against a bar of 0.50 and 1.60 for predicting no change"}}, "known_limit": "Against 12 measured cases on GaN and SiC, ten of this method's conduction edges were within about 0.8 eV, as often high as low. MgO's was about 3 eV too low, and that of an oxide of Al and Ti 1.5 eV too high. So a change in the barrier for electrons between insulators was no better than predicting none.", "caveats": ["By our own rule, a cell is partly crystallised if its cations' strongest Bragg peak is over half a perfect crystal's. Glassy ones have 0.15 to 0.4 of it, and some lie between.", "The hybrid's gaps of these glasses can miss those of real films by about 2 eV either way. Silica's is 9.9 eV against a measured 8.9 (Afanas'ev and Stesmans, 2000), and MgO's barriers on GaN are 2.3 eV for holes and 0.1 for electrons, against a measured 1.2 and 2.8 (Supardan and colleagues, 2019)."], "quench_ps": 14.4, "partly_crystallised": false, "density_g_cm3": 3.51, "optical_permittivity_zz": 4.344, "gap_ev": {"r2scan": 3.529, "hse06": 4.681, "dielectric_dependent_pbe0": 5.257, "dielectric_dependent_pbe0_with_vibrations": 4.904}, "cations": {"Ti": {"anions_around": 5.188, "median_bond_angstrom": 1.891}, "Y": {"anions_around": 7.5, "median_bond_angstrom": 2.357}}, "largest_force_left_ev_angstrom": 0.04, "structure_from_learned_potential": {"lattice_angstrom": [[11.222, 0.0, 0.0], [0.0, 11.222, 0.0], [0.0, 0.0, 11.222]], "sites_fractional": [["O", 0.7851, 0.5447, 0.6341], ["O", 0.9753, 0.4475, 0.7691], ["O", 0.3661, 0.5488, 0.3583], ["O", 0.4405, 0.7459, 0.0178], ["O", 0.1227, 0.2369, 0.2693], ["O", 0.6638, 0.7567, 0.0537], ["Y", 0.3881, 0.9836, 0.4972], ["Y", 0.4314, 0.4355, 0.1952], ["Ti", 0.9416, 0.926, 0.2011], ["O", 0.4596, 0.0936, 0.6498], ["Ti", 0.7358, 0.8986, 0.6187], ["O", 0.5819, 0.4339, 0.0503], ["O", 0.6187, 0.8965, 0.4906], ["Ti", 0.8596, 0.9344, 0.9], ["Ti", 0.4813, 0.091, 0.2143], ["O", 0.819, 0.3296, 0.9018], ["Ti", 0.2042, 0.1932, 0.1362], ["O", 0.5216, 0.2535, 0.2019], ["O", 0.1585, 0.0899, 0.0091], ["O", 0.8475, 0.9017, 0.0705], ["Ti", 0.5369, 0.8057, 0.1425], ["Ti", 0.0306, 0.5472, 0.3571], ["Ti", 0.5638, 0.7587, 0.4002], ["O", 0.9987, 0.1897, 0.5198], ["O", 0.8656, 0.5544, 0.3675], ["O", 0.7959, 0.2928, 0.6671], ["Ti", 0.8374, 0.723, 0.0614], ["O", 0.4213, 0.3689, 0.8179], ["O", 0.2914, 0.3152, 0.0752], ["O", 0.0594, 0.9188, 0.5404], ["Ti", 0.1143, 0.7672, 0.5276], ["O", 0.4267, 0.8081, 0.3066], ["O", 0.6901, 0.6533, 0.4318], ["O", 0.9305, 0.7479, 0.2038], ["Y", 0.6009, 0.7343, 0.8672], ["O", 0.225, 0.108, 0.4707], ["Ti", 0.8334, 0.2101, 0.524], ["O", 0.3771, 0.8827, 0.6682], ["O", 0.6597, 0.7916, 0.6935], ["Ti", 0.3044, 0.4019, 0.9181], ["O", 0.2422, 0.3442, 0.5758], ["O", 0.9629, 0.1833, 0.7956], ["O", 0.3279, 0.3287, 0.3648], ["Ti", 0.7262, 0.4467, 0.0159], ["Ti", 0.8379, 0.6419, 0.5189], ["Ti", 0.0073, 0.3113, 0.8691], ["Ti", 0.8833, 0.1963, 0.0753], ["O", 0.809, 0.1008, 0.9587], ["O", 0.777, 0.5667, 0.1268], ["O", 0.1748, 0.2938, 0.8536], ["Ti", 0.356, 0.7176, 0.639], ["O", 0.7936, 0.0064, 0.7536], ["Ti", 0.2992, 0.6947, 0.3297], ["Ti", 0.1009, 0.0711, 0.5679], ["O", 0.0981, 0.8821, 0.1403], ["O", 0.2515, 0.6814, 0.1805], ["O", 0.4905, 0.3403, 0.5851], ["O", 0.0206, 0.9256, 0.8899], ["O", 0.0898, 0.4185, 0.4297], ["O", 0.9752, 0.6597, 0.0071], ["O", 0.7596, 0.0679, 0.5197], ["O", 0.378, 0.1515, 0.8451], ["Ti", 0.8102, 0.4451, 0.7555], ["Ti", 0.0829, 0.6912, 0.1305], ["O", 0.951, 0.0914, 0.1679], ["O", 0.6528, 0.8572, 0.2763], ["O", 0.6244, 0.2092, 0.7933], ["O", 0.1239, 0.6909, 0.3699], ["O", 0.8493, 0.8, 0.5547], ["O", 0.7801, 0.3148, 0.1372], ["Ti", 0.3238, 0.6591, 0.9402], ["Y", 0.1447, 0.5074, 0.6638], ["O", 0.5695, 0.6493, 0.2426], ["O", 0.0624, 0.5424, 0.2005], ["O", 0.4766, 0.7133, 0.5279], ["O", 0.1725, 0.0804, 0.7102], ["O", 0.3645, 0.5224, 0.0219], ["O", 0.2793, 0.9528, 0.8824], ["Ti", 0.7027, 0.9869, 0.3591], ["O", 0.3243, 0.5533, 0.5942], ["O", 0.5098, 0.0538, 0.3661], ["Ti", 0.483, 0.2453, 0.7213], ["O", 0.4106, 0.6806, 0.7957], ["Ti", 0.3704, 0.4202, 0.509], ["O", 0.0076, 0.6194, 0.5407], ["O", 0.2707, 0.804, 0.4794], ["O", 0.6922, 0.1085, 0.2444], ["O", 0.8624, 0.9496, 0.3389], ["O", 0.7223, 0.5336, 0.8685], ["Ti", 0.7025, 0.5654, 0.2841], ["Ti", 0.6801, 0.2725, 0.2603], ["Ti", 0.2213, 0.1255, 0.8554], ["Ti", 0.1523, 0.9083, 0.98], ["O", 0.2254, 0.5266, 0.848], ["Ti", 0.7807, 0.1718, 0.8062], ["O", 0.8088, 0.7861, 0.8873], ["O", 0.0126, 0.2828, 0.0325], ["O", 0.5121, 0.9648, 0.1173], ["O", 0.7766, 0.2813, 0.3964], ["O", 0.6202, 0.4305, 0.3027], ["O", 0.3181, 0.102, 0.2013], ["Ti", 0.1831, 0.2769, 0.4132], ["O", 0.1852, 0.7446, 0.9744], ["Ti", 0.4238, 0.9852, 0.7886], ["O", 0.5461, 0.9253, 0.8555], ["O", 0.1795, 0.7111, 0.6664]]}, "structure_after_r2scan": {"lattice_angstrom": [[11.294, 0.089, -0.136], [0.089, 11.251, -0.367], [-0.136, -0.367, 11.212]], "sites_fractional": [["O", 0.8004, 0.5458, 0.6344], ["O", 0.9834, 0.4426, 0.7669], ["O", 0.3453, 0.5668, 0.3139], ["O", 0.4411, 0.7439, 0.0155], ["O", 0.1287, 0.2552, 0.2717], ["O", 0.6641, 0.7525, 0.0536], ["Y", 0.3921, 0.9796, 0.5018], ["Y", 0.4439, 0.4464, 0.1861], ["Ti", 0.9362, 0.9398, 0.2004], ["O", 0.4702, 0.0738, 0.6663], ["Ti", 0.7194, 0.8963, 0.622], ["O", 0.5872, 0.4309, 0.0429], ["O", 0.6039, 0.8981, 0.4912], ["Ti", 0.8566, 0.9312, 0.8991], ["Ti", 0.4802, 0.0973, 0.2203], ["O", 0.8334, 0.334, 0.902], ["Ti", 0.2056, 0.2081, 0.1332], ["O", 0.5213, 0.2582, 0.2058], ["O", 0.1572, 0.0937, 0.009], ["O", 0.8402, 0.9101, 0.0688], ["Ti", 0.5338, 0.8084, 0.1427], ["Ti", 0.0312, 0.5423, 0.3643], ["Ti", 0.5597, 0.7538, 0.3925], ["O", 0.994, 0.1899, 0.5217], ["O", 0.8681, 0.5498, 0.3698], ["O", 0.7921, 0.2917, 0.671], ["Ti", 0.8314, 0.7308, 0.0599], ["O", 0.4224, 0.3622, 0.8266], ["O", 0.295, 0.3244, 0.0776], ["O", 0.0534, 0.922, 0.5374], ["Ti", 0.1204, 0.7762, 0.512], ["O", 0.4267, 0.8074, 0.2908], ["O", 0.6927, 0.6572, 0.4281], ["O", 0.9152, 0.7608, 0.2087], ["Y", 0.6038, 0.727, 0.8646], ["O", 0.2196, 0.1074, 0.4677], ["Ti", 0.829, 0.2071, 0.5248], ["O", 0.3784, 0.8701, 0.6648], ["O", 0.6519, 0.7849, 0.6894], ["Ti", 0.3028, 0.4032, 0.9192], ["O", 0.2368, 0.3268, 0.6029], ["O", 0.9686, 0.1828, 0.7875], ["O", 0.332, 0.3285, 0.3967], ["Ti", 0.7309, 0.4447, 0.0114], ["Ti", 0.838, 0.6461, 0.5213], ["Ti", 0.0144, 0.3125, 0.8681], ["Ti", 0.8985, 0.2063, 0.0781], ["O", 0.8267, 0.1063, 0.9586], ["O", 0.7825, 0.5664, 0.1237], ["O", 0.1786, 0.289, 0.8614], ["Ti", 0.3658, 0.7045, 0.6374], ["O", 0.7888, 0.0018, 0.7573], ["Ti", 0.2893, 0.7095, 0.305], ["Ti", 0.1005, 0.0742, 0.5662], ["O", 0.0864, 0.8897, 0.1342], ["O", 0.2264, 0.6982, 0.1545], ["O", 0.5031, 0.3033, 0.6098], ["O", 0.0143, 0.9241, 0.8858], ["O", 0.0988, 0.4264, 0.4524], ["O", 0.9762, 0.6624, 0.0142], ["O", 0.7504, 0.0698, 0.526], ["O", 0.3844, 0.1436, 0.857], ["Ti", 0.8179, 0.4459, 0.7526], ["Ti", 0.0628, 0.6826, 0.1526], ["O", 0.951, 0.104, 0.1784], ["O", 0.6504, 0.8542, 0.2801], ["O", 0.6368, 0.2068, 0.8185], ["O", 0.1117, 0.6942, 0.3524], ["O", 0.8388, 0.807, 0.5557], ["O", 0.7797, 0.3112, 0.1359], ["Ti", 0.3224, 0.6588, 0.932], ["Y", 0.1427, 0.5122, 0.6533], ["O", 0.5716, 0.6438, 0.2363], ["O", 0.0489, 0.5303, 0.2051], ["O", 0.4657, 0.7071, 0.5072], ["O", 0.1821, 0.0779, 0.7058], ["O", 0.3619, 0.5274, 0.0222], ["O", 0.2771, 0.9554, 0.8815], ["Ti", 0.6946, 0.9908, 0.3638], ["O", 0.3366, 0.5354, 0.5919], ["O", 0.5002, 0.06, 0.3717], ["Ti", 0.4927, 0.2259, 0.7481], ["O", 0.418, 0.6713, 0.7907], ["Ti", 0.3736, 0.3813, 0.5524], ["O", 0.0088, 0.6349, 0.5336], ["O", 0.2605, 0.8237, 0.4528], ["O", 0.6776, 0.1052, 0.2492], ["O", 0.8542, 0.966, 0.3372], ["O", 0.725, 0.5305, 0.8677], ["Ti", 0.7091, 0.5654, 0.2781], ["Ti", 0.6815, 0.2707, 0.2579], ["Ti", 0.2267, 0.1185, 0.8588], ["Ti", 0.1462, 0.9076, 0.9802], ["O", 0.2302, 0.5251, 0.8391], ["Ti", 0.7922, 0.171, 0.8093], ["O", 0.8075, 0.7806, 0.8869], ["O", 0.0244, 0.2893, 0.0357], ["O", 0.5085, 0.9643, 0.1217], ["O", 0.7742, 0.2792, 0.3997], ["O", 0.6301, 0.4336, 0.2997], ["O", 0.3191, 0.1173, 0.1969], ["Ti", 0.184, 0.276, 0.4222], ["O", 0.1938, 0.7572, 0.9373], ["Ti", 0.4229, 0.9726, 0.7956], ["O", 0.5448, 0.916, 0.8658], ["O", 0.1971, 0.7089, 0.6419]]}, "run_times": ["r²SCAN and HSE06 on the channel's crystal in our DFT code (8 atoms): 8 s on 16 vCPUs (Intel Xeon).", "melt and quench of the insulator on the channel with PET-MAD, 10 runs (286 atoms): 835 to 1,881 s each on 16 vCPUs (AMD EPYC, Intel Xeon).", "r²SCAN relaxation of the stack in our DFT code, 10 runs (382 atoms): 216 to 406 s each on 16 vCPUs (AMD EPYC, Intel Xeon).", "melt, quench and vibrations of the glass with PET-MAD, on its energy's gradient, 6 runs (106 atoms): 2,043 to 2,252 s each on 4 vCPUs (Intel Xeon).", "r²SCAN relaxation of the glass in our DFT code, 6 runs (106 atoms): 168 to 491 s each on 16 vCPUs (AMD EPYC, Intel Xeon).", "levels of the glass in our DFT code, once with HSE06 and twice with dielectric-dependent PBE0, 6 runs (106 atoms): 276 to 435 s each on 16 vCPUs (AMD EPYC)."]}